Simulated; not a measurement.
{"formula": "Ca3SiO5", "space_group": "R3m", "property": "phonon spectrum", "method": {"name": "harmonic phonons by finite displacements in r²SCAN", "program": "The DFT code for the forces and phonopy 4.13 for the interpolation, with our own scripts for the force constants and sums", "known_error": "In our tests of r²SCAN on insulators without moments, the highest optical frequency at Γ, without any longitudinal shift, was typically 1.3% from the measured one (91 crystals) and the entropy at 298 K 1.2% (62), with nine in ten within about 6 and 4%, but one soft polar mode was 30% too low."}, "notes": ["The force constants are from frozen waves at 4 distinct wavevectors, on a superlattice that is at least 14 Å across.", "The LO–TO splitting is from Born charges and ε∞ found by perturbation theory with r²SCAN.", "The optical frequencies at Γ are without the shift of the longitudinal modes.", "The sums over the modes are given whether or not the crystal survives to each temperature, and leave out anharmonicity and thermal expansion.", "An instability between the calculated wavevectors could be missed, as could a weak one to a uniform strain.", "The Debye temperature is that of a Debye spectrum with the same mean frequency, and can lie far from the usual one, which rests on the sound waves.", "The dispersion's lines are in the reciprocal axes of the conventional cell, and run from Γ up to the wave that doubles the primitive cell. A point with * is interpolated, which is least sure for the lowest branches, and can make a real mode imaginary. At ζ = 0 the longitudinal modes have their shift for that direction.", "Wavevectors q are in the reciprocal axes of the conventional cell.", "The remaining notes are on the crystal's structure and ground state.", "The gap in r²SCAN is typically 20 to 30% too narrow, by our tests."], "structure": {"cell": {"a": 7.118, "c": 25.142}, "sites": [["Ca", "9b", 0.1505, 0.8495, 0], ["Ca", "9b", 0.1663, 0.8337, 0.7769], ["Ca", "9b", 0.1828, 0.8172, 0.5547], ["Si", "3a", 0, 0, 0.2239], ["Si", "3a", 0, 0, 0.4379], ["Si", "3a", 0, 0, 0.6587], ["O", "3a", 0, 0, 0.059], ["O", "3a", 0, 0, 0.1595], ["O", "3a", 0, 0, 0.3721], ["O", "3a", 0, 0, 0.5928], ["O", "3a", 0, 0, 0.8294], ["O", "3a", 0, 0, 0.945], ["O", "9b", 0.1239, 0.8761, 0.6815], ["O", "9b", 0.125, 0.875, 0.4599], ["O", "9b", 0.208, 0.792, 0.9109]], "relaxed_in": "r²SCAN", "starting_structure": "a calculated one from the Materials Project"}, "values": {"has_imaginary_modes": false, "highest_frequency_cm-1": 996, "optical_frequencies_at_gamma_cm-1": [68, 68, 86, 91, 120, 120, 155, 155, 160, 165, 165, 169, 177, 186, 186, 196, 196, 210, 210, 217, 217, 223, 227, 227, 229, 229, 239, 242, 247, 247, 250, 266, 278, 278, 283, 285, 290, 290, 308, 308, 328, 337, 337, 339, 354, 359, 359, 374, 374, 390, 390, 405, 405, 431, 445, 445, 485, 506, 506, 507, 529, 536, 536, 540, 540, 543, 813, 824, 879, 884, 906, 907, 907, 921, 921, 939, 939, 971], "highest_longitudinal_frequency_at_gamma_cm-1": 996, "frequencies_at_zone_boundary_cm-1": {"q = (0, 0, 3/2)": [45, 72, 72, 78, 78, 89, 89, 127, 136, 141, 144, 149, 149, 166, 166, 177, 185, 185, 198, 198, 204, 204, 212, 212, 224, 224, 233, 238, 238, 239, 249, 249, 250, 256, 271, 275, 275, 283, 291, 291, 305, 308, 308, 314, 341, 341, 347, 359, 359, 373, 373, 390, 390, 412, 413, 413, 438, 438, 462, 478, 518, 518, 522, 522, 523, 535, 545, 545, 560, 819, 829, 879, 898, 907, 907, 920, 920, 926, 939, 939, 991], "q = (1/2, 0, 1/2)": [81, 94, 96, 107, 108, 134, 140, 140, 151, 153, 162, 171, 180, 182, 184, 186, 191, 198, 202, 202, 205, 208, 208, 218, 218, 221, 228, 232, 234, 238, 239, 243, 252, 254, 257, 264, 267, 268, 282, 294, 299, 300, 306, 311, 330, 336, 336, 360, 361, 370, 376, 387, 393, 402, 410, 414, 438, 443, 471, 500, 502, 508, 516, 521, 531, 532, 537, 539, 559, 815, 825, 879, 882, 898, 906, 922, 925, 938, 940, 966, 992], "q = (0, 1/2, 1)": [95, 101, 104, 108, 112, 124, 127, 146, 150, 156, 160, 166, 173, 175, 181, 189, 192, 199, 205, 206, 207, 210, 212, 214, 219, 223, 225, 226, 236, 239, 245, 247, 249, 252, 254, 261, 269, 270, 281, 288, 290, 298, 301, 318, 322, 340, 342, 364, 364, 370, 382, 393, 394, 398, 408, 413, 439, 456, 461, 495, 500, 515, 515, 522, 522, 537, 540, 544, 547, 816, 826, 879, 885, 898, 906, 920, 924, 937, 942, 968, 987]}, "dispersion_cm-1": {"(ζ, 0, 0)": {"ζ = 0": [0, 0, 0, 68, 68, 86, 91, 120, 120, 155, 155, 160, 165, 165, 169, 177, 186, 186, 196, 198, 210, 210, 217, 217, 223, 227, 227, 229, 238, 239, 242, 247, 250, 258, 266, 278, 283, 285, 288, 290, 298, 309, 313, 328, 337, 339, 354, 354, 359, 370, 374, 378, 390, 399, 405, 416, 431, 445, 472, 485, 506, 507, 529, 534, 536, 539, 540, 543, 559, 813, 824, 879, 884, 906, 907, 915, 921, 924, 939, 971, 996], "ζ = 3/4*": [71, 77, 88, 92, 109, 112, 123, 130, 139, 143, 147, 159, 162, 165, 179, 179, 188, 193, 197, 202, 202, 207, 213, 214, 221, 224, 232, 232, 235, 237, 246, 248, 254, 255, 262, 271, 276, 277, 287, 291, 295, 304, 309, 316, 333, 340, 345, 359, 361, 375, 376, 383, 387, 402, 414, 417, 439, 448, 468, 487, 503, 511, 513, 527, 528, 538, 541, 543, 556, 817, 826, 879, 888, 901, 906, 920, 921, 933, 940, 964, 988], "ζ = 3/2": [95, 101, 104, 108, 112, 124, 127, 146, 150, 156, 160, 166, 173, 175, 181, 189, 192, 199, 205, 206, 207, 210, 212, 214, 219, 223, 225, 226, 236, 239, 245, 247, 249, 252, 254, 261, 269, 270, 281, 288, 290, 298, 301, 318, 322, 340, 342, 364, 364, 370, 382, 393, 394, 398, 408, 413, 439, 456, 461, 495, 500, 515, 515, 522, 522, 537, 540, 544, 547, 816, 826, 879, 885, 898, 906, 920, 924, 937, 942, 968, 987]}, "(ζ, ζ, 0)": {"ζ = 0": [0, 0, 0, 68, 68, 86, 91, 120, 120, 155, 155, 160, 165, 165, 169, 177, 186, 186, 196, 198, 210, 210, 217, 217, 223, 227, 227, 229, 238, 239, 242, 247, 250, 258, 266, 278, 283, 285, 288, 290, 298, 309, 313, 328, 337, 339, 354, 354, 359, 370, 374, 378, 390, 399, 405, 416, 431, 445, 472, 485, 506, 507, 529, 534, 536, 539, 540, 543, 559, 813, 824, 879, 884, 906, 907, 915, 921, 924, 939, 971, 996], "ζ = 1/3*": [97, 101, 112, 124, 127, 137, 141, 141, 148, 158, 161, 162, 175, 180, 181, 190, 193, 196, 199, 204, 205, 210, 214, 216, 217, 224, 228, 228, 231, 235, 237, 247, 249, 254, 257, 259, 270, 273, 284, 288, 293, 295, 301, 310, 323, 336, 339, 359, 367, 374, 381, 388, 394, 397, 406, 427, 442, 454, 460, 500, 501, 506, 511, 519, 524, 530, 537, 546, 556, 815, 825, 879, 883, 897, 909, 922, 927, 936, 946, 966, 985], "ζ = 1/2": [95, 101, 104, 108, 112, 124, 127, 146, 150, 156, 160, 166, 173, 175, 181, 189, 192, 199, 205, 206, 207, 210, 212, 214, 219, 223, 225, 226, 236, 239, 245, 247, 249, 252, 254, 261, 269, 270, 281, 288, 290, 298, 301, 318, 322, 340, 342, 364, 364, 370, 382, 393, 394, 398, 408, 413, 439, 456, 461, 495, 500, 515, 515, 522, 522, 537, 540, 544, 547, 816, 826, 879, 885, 898, 906, 920, 924, 937, 942, 968, 987]}, "(0, 0, ζ)": {"ζ = 0": [0, 0, 0, 68, 68, 86, 91, 120, 120, 155, 155, 160, 165, 165, 176, 183, 186, 186, 196, 196, 210, 210, 217, 217, 227, 227, 229, 229, 239, 242, 247, 247, 250, 259, 271, 278, 278, 283, 290, 290, 294, 309, 309, 337, 337, 337, 340, 359, 359, 374, 374, 390, 390, 405, 405, 413, 444, 445, 445, 490, 506, 506, 526, 532, 536, 536, 540, 540, 558, 824, 825, 879, 902, 907, 907, 921, 921, 923, 939, 939, 991], "ζ = 3/4*": [39, 39, 60, 73, 80, 80, 106, 106, 117, 145, 145, 155, 169, 169, 169, 179, 193, 193, 198, 198, 202, 202, 212, 212, 225, 225, 236, 236, 239, 239, 248, 248, 250, 254, 275, 276, 276, 283, 291, 291, 295, 308, 308, 329, 339, 339, 343, 359, 359, 374, 374, 390, 390, 409, 409, 413, 442, 442, 451, 486, 510, 510, 524, 530, 530, 534, 543, 543, 559, 820, 827, 879, 900, 907, 907, 920, 920, 925, 939, 939, 991], "ζ = 3/2": [45, 72, 72, 78, 78, 89, 89, 127, 136, 141, 144, 149, 149, 166, 166, 177, 185, 185, 198, 198, 204, 204, 212, 212, 224, 224, 233, 238, 238, 239, 249, 249, 250, 256, 271, 275, 275, 283, 291, 291, 305, 308, 308, 314, 341, 341, 347, 359, 359, 373, 373, 390, 390, 412, 413, 413, 438, 438, 462, 478, 518, 518, 522, 522, 523, 535, 545, 545, 560, 819, 829, 879, 898, 907, 907, 920, 920, 926, 939, 939, 991]}}, "density_of_states": {"bin_width_cm-1": 50, "percent_of_modes": [0, 4, 8, 12, 16, 11, 7, 8, 5, 3, 10, 1, 0, 0, 0, 0, 2, 3, 7, 2]}, "mean_frequency_cm-1": 383, "mean_frequency_by_element_cm-1": {"Ca": 228, "Si": 587, "O": 435}, "debye_temperature_of_the_mean_frequency_K": 734, "widest_gap_cm-1": 253, "branch_groups": [{"branches": 69, "range_cm-1": [0, 560], "kinetic_energy_percent": {"O": 53, "Ca": 39}}, {"branches": 2, "range_cm-1": [813, 829], "kinetic_energy_percent": {"O": 86, "Si": 13}}, {"branches": 9, "range_cm-1": [879, 971], "kinetic_energy_percent": {"O": 65, "Si": 35}}, {"branches": 1, "range_cm-1": [984, 996], "kinetic_energy_percent": {"O": 59, "Si": 41}}], "zero_point_energy_meV_per_atom": 71.2, "vibrational_free_energy_meV_per_atom": {"50 K": 71, "100 K": 70, "200 K": 62, "298 K": 46, "600 K": -37, "1000 K": -202}, "vibrational_entropy_J_per_K_mol_atoms": {"50 K": 0.8, "100 K": 4.0, "200 K": 11.9, "298 K": 18.6, "600 K": 33.3, "1000 K": 45.3}, "isochoric_heat_capacity_J_per_K_mol_atoms": {"50 K": 2.2, "100 K": 7.7, "200 K": 15.0, "298 K": 18.7, "600 K": 22.8, "1000 K": 24.1}, "isochoric_specific_heat_at_298_K_J_per_g_K": 0.735, "mean_on_site_force_constant_N_per_m": {"Ca": 140, "Si": 735, "O": 238}, "rms_displacement_along_one_axis_at_298_K_Å": {"Ca": 0.081, "Si": 0.066, "O": 0.093}, "rms_displacement_along_one_axis_at_0_K_Å": {"Ca": 0.047, "Si": 0.041, "O": 0.06}, "rms_displacement_by_axis_at_298_K_Å": {"Ca": {"c": 0.084, "perpendicular to c": 0.079}, "Si": {"c": 0.071, "perpendicular to c": 0.064}, "O": {"c": 0.098, "perpendicular to c": 0.091}}}, "measured": ["Measured: heat capacity 19.07 J/(K·mol of atoms) (hatrurite, 298 K).", "Measured: heat capacity 41.01 cal/(mol K) (hatrurite, 298 K).", "Measured: standard entropy 168.6 J/(mol K) (hatrurite, 298 K)."], "ground_state": {"method": "r²SCAN", "program": "dft", "energy_above_hull_meV_per_atom": 52, "magnetic_order": "none"}, "notes_on_the_results": {"notes": ["The zone's boundary is listed only where a wave doubles the cell. The softest mode there has 51% of its kinetic energy on Ca and 49% on O, and moves the atoms mostly perpendicular to c. O moves furthest.", "The remaining notes are on the crystal's structure and ground state.", "Another structure of this formula, one from the Materials Project in space group P-1, lies 36 meV per atom below the crystal."]}, "run_times": {"this_property": ["r²SCAN single point (27 atoms, 32 k-points): 20 s on 4 vCPUs (AMD EPYC).", "r²SCAN single point, 159 runs: from 8 s (27 atoms, 32 k-points) to 34 s (54 atoms, 16 k-points) on 16 vCPUs, summing to 50 min.", "r²SCAN DFPT permittivity and Born charges with their ground state (27 atoms, 25 k-points, further k-points of its own for the field's response): 17 s on 16 vCPUs (AMD EPYC).", "phonopy, phonon spectrum and thermal properties from given force constants (27 atoms): 17 s on 4 vCPUs (Intel Xeon).", "phonopy, phonon density of states from given force constants (27 atoms): 6 s on 4 vCPUs (Intel Xeon).", "phonopy, phonon dispersion from given force constants (27 atoms): 2 s on 4 vCPUs (Intel Xeon).", "Together these used 13 vCPU-hours."]}}